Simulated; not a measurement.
{"material": "amorphous Ti₀.₇Ga₀.₃O₁.₃₅N₀.₃₄ on 4H-SiC", "family": "amorphous insulators on GaN and silicon carbide", "design": {"channel": "4H-SiC", "host": "Ti", "guest": "Ga", "share": 0.3, "nitrogen": 0.2}, "what": "one periodic stack of amorphous Ti₀.₇Ga₀.₃O₁.₃₅N₀.₃₄ and 4H-SiC(0001), with two interfaces", "formula": "Ga12Ti28C120H24N16O62Si120", "method": "Quenched from the melt with the learned potential PET-MAD, and partly relaxed in r²SCAN with the channel's inner planes held. The barriers use this stack's line-up, HSE06 edges for the channel, and dielectric-dependent PBE0 edges for the vibrating glass. The channel is two mirrored halves, whose backs are capped with hydrogen and face each other across a gap.", "check_against_measurements": {"summary": "Barriers for holes were compared with 18 photoemission values from three groups, mostly of simple oxides on GaN. A change of insulator within one group's values was 0.63 eV off, against 1.03 eV for predicting no change, but among the metal oxides alone it was hardly better than predicting no change. Barriers for electrons failed the same check (1.6 eV off, no better than no change), and oxynitrides, the interface's own dipole and the other properties are unchecked.", "properties": {"barrier for holes": {"bar": "missed, with an error in a change of 0.63 eV, where 0.5 was allowed and predicting no change gives 1.03", "least_change_taken_as_resolved": "0.65 eV"}}, "failed": {"barrier for electrons": "an error in a change of 1.63 eV, against a bar of 0.50 and 1.60 for predicting no change"}}, "known_limit": "Against 12 measured cases on GaN and SiC, ten of this method's conduction edges were within about 0.8 eV, as often high as low. MgO's was about 3 eV too low, and that of an oxide of Al and Ti 1.5 eV too high. So a change in the barrier for electrons between insulators was no better than predicting none.", "caveats": ["By our own rule, a cell is partly crystallised if its cations' strongest Bragg peak is over half a perfect crystal's. Glassy ones have 0.15 to 0.4 of it, and some lie between.", "The hybrid's gaps of these glasses can miss those of real films by about 2 eV either way. Silica's is 9.9 eV against a measured 8.9 (Afanas'ev and Stesmans, 2000), and MgO's barriers on GaN are 2.3 eV for holes and 0.1 for electrons, against a measured 1.2 and 2.8 (Supardan and colleagues, 2019)."], "quench_ps": 14.1, "partly_crystallised": false, "strongest_bragg_peak_of_the_cations": 0.233, "barriers_ev": {"electrons": -0.256, "holes": 1.031}, "r2scan_gap_at_one_k_point_ev": 1.546, "largest_force_left_ev_angstrom": 0.085, "structure_from_learned_potential": {"lattice_angstrom": [[9.228, 5.328, 0.0], [-9.228, 5.328, 0.0], [0.0, 0.0, 45.381]], "sites_fractional": [["Si", 0.0012, 0.5024, 0.6043], ["Si", 0.1716, 0.8359, 0.604], ["Si", 0.0022, 0.0017, 0.6037], ["Si", 0.172, 0.3401, 0.6057], ["Si", 0.3355, 0.6719, 0.6041], ["Si", 0.3387, 0.1712, 0.6039], ["Si", 0.5048, 0.5051, 0.6039], ["Si", 0.6706, 0.8386, 0.6045], ["Si", 0.5028, 0.0057, 0.6036], ["Si", 0.67, 0.3399, 0.6042], ["Si", 0.8357, 0.6714, 0.6035], ["Si", 0.8344, 0.1708, 0.6037], ["C", 0.1686, 0.6687, 0.5901], ["C", 0.336, 0.0034, 0.59], ["C", 0.1697, 0.1704, 0.5916], ["C", 0.3373, 0.5054, 0.5905], ["C", 0.5034, 0.8383, 0.5908], ["C", 0.5032, 0.3379, 0.59], ["C", 0.6695, 0.6722, 0.59], ["C", 0.8359, 0.0041, 0.5902], ["C", 0.6684, 0.1717, 0.59], ["C", 0.8353, 0.5045, 0.59], ["C", 0.0042, 0.8359, 0.5904], ["C", 0.0028, 0.3352, 0.5907], ["Si", 0.1668, 0.6667, 0.5485], ["Si", 0.3338, 0.0006, 0.5484], ["Si", 0.1671, 0.1675, 0.5491], ["Si", 0.3338, 0.5009, 0.5488], ["Si", 0.5006, 0.834, 0.5487], ["Si", 0.5006, 0.3341, 0.5485], ["Si", 0.6669, 0.6676, 0.5484], ["Si", 0.8336, 0.0007, 0.5485], ["Si", 0.6668, 0.1677, 0.5484], ["Si", 0.8334, 0.5007, 0.5485], ["Si", 0.0007, 0.8335, 0.5485], ["Si", 0.0006, 0.3335, 0.5489], ["C", 0.1667, 0.5, 0.5346], ["C", 0.3333, 0.8333, 0.5346], ["C", 0.1667, 1.0, 0.5346], ["C", 0.3333, 0.3333, 0.5346], ["C", 0.5, 0.6667, 0.5346], ["C", 0.5, 0.1667, 0.5346], ["C", 0.6667, 0.5, 0.5346], ["C", 0.8333, 0.8333, 0.5346], ["C", 0.6667, 1.0, 0.5346], ["C", 0.8333, 0.3333, 0.5346], ["C", 0.0, 0.6667, 0.5346], ["C", 0.0, 0.1667, 0.5346], ["Si", 0.1667, 0.5, 0.4929], ["Si", 0.3333, 0.8333, 0.4929], ["Si", 0.1667, 1.0, 0.4929], ["Si", 0.3333, 0.3333, 0.4929], ["Si", 0.5, 0.6667, 0.4929], ["Si", 0.5, 0.1667, 0.4929], ["Si", 0.6667, 0.5, 0.4929], ["Si", 0.8333, 0.8333, 0.4929], ["Si", 0.6667, 1.0, 0.4929], ["Si", 0.8333, 0.3333, 0.4929], ["Si", 0.0, 0.6667, 0.4929], ["Si", 0.0, 0.1667, 0.4929], ["C", 0.1667, 0.6667, 0.479], ["C", 0.3333, 0.0, 0.479], ["C", 0.1667, 0.1667, 0.479], ["C", 0.3333, 0.5, 0.479], ["C", 0.5, 0.8333, 0.479], ["C", 0.5, 0.3333, 0.479], ["C", 0.6667, 0.6667, 0.479], ["C", 0.8333, 0.0, 0.479], ["C", 0.6667, 0.1667, 0.479], ["C", 0.8333, 0.5, 0.479], ["C", 0.0, 0.8333, 0.479], ["C", 0.0, 0.3333, 0.479], ["Si", 0.1667, 0.6667, 0.4374], ["Si", 0.3333, 0.0, 0.4374], ["Si", 0.1667, 0.1667, 0.4374], ["Si", 0.3333, 0.5, 0.4374], ["Si", 0.5, 0.8333, 0.4374], ["Si", 0.5, 0.3333, 0.4374], ["Si", 0.6667, 0.6667, 0.4374], ["Si", 0.8333, 0.0, 0.4374], ["Si", 0.6667, 0.1667, 0.4374], ["Si", 0.8333, 0.5, 0.4374], ["Si", 0.0, 0.8333, 0.4374], ["Si", 0.0, 0.3333, 0.4374], ["C", 1.0, 0.5, 0.4237], ["C", 0.1667, 0.8333, 0.4237], ["C", 0.0, 0.0, 0.4237], ["C", 0.1667, 0.3333, 0.4237], ["C", 0.3333, 0.6667, 0.4237], ["C", 0.3333, 0.1667, 0.4237], ["C", 0.5, 0.5, 0.4237], ["C", 0.6667, 0.8333, 0.4237], ["C", 0.5, 1.0, 0.4237], ["C", 0.6667, 0.3333, 0.4237], ["C", 0.8333, 0.6667, 0.4237], ["C", 0.8333, 0.1667, 0.4237], ["Si", 1.0, 0.5, 0.3819], ["Si", 0.1667, 0.8333, 0.3819], ["Si", 0.0, 0.0, 0.3819], ["Si", 0.1667, 0.3333, 0.3819], ["Si", 0.3333, 0.6667, 0.3819], ["Si", 0.3333, 0.1667, 0.3819], ["Si", 0.5, 0.5, 0.3819], ["Si", 0.6667, 0.8333, 0.3819], ["Si", 0.5, 1.0, 0.3819], ["Si", 0.6667, 0.3333, 0.3819], ["Si", 0.8333, 0.6667, 0.3819], ["Si", 0.8333, 0.1667, 0.3819], ["C", 0.1667, 0.6667, 0.368], ["C", 0.3333, 0.0, 0.368], ["C", 0.1667, 0.1667, 0.368], ["C", 0.3333, 0.5, 0.368], ["C", 0.5, 0.8333, 0.368], ["C", 0.5, 0.3333, 0.368], ["C", 0.6667, 0.6667, 0.368], ["C", 0.8333, 0.0, 0.368], ["C", 0.6667, 0.1667, 0.368], ["C", 0.8333, 0.5, 0.368], ["C", 0.0, 0.8333, 0.368], ["C", 0.0, 0.3333, 0.368], ["H", 0.1667, 0.6667, 0.3445], ["H", 0.3333, 0.0, 0.3445], ["H", 0.1667, 0.1667, 0.3445], ["H", 0.3333, 0.5, 0.3445], ["H", 0.5, 0.8333, 0.3445], ["H", 0.5, 0.3333, 0.3445], ["H", 0.6667, 0.6667, 0.3445], ["H", 0.8333, 0.0, 0.3445], ["H", 0.6667, 0.1667, 0.3445], ["H", 0.8333, 0.5, 0.3445], ["H", 0.0, 0.8333, 0.3445], ["H", 0.0, 0.3333, 0.3445], ["Si", 0.9997, 0.5029, 0.9998], ["Si", 0.1642, 0.8335, 0.9996], ["Si", 0.0001, 0.0014, 0.9999], ["Si", 0.1634, 0.333, 0.0001], ["Si", 0.3346, 0.6696, 0.9977], ["Si", 0.3304, 0.1645, 0.0006], ["Si", 0.5012, 0.5018, 0.9994], ["Si", 0.6655, 0.8326, 0.0003], ["Si", 0.4964, 0.9989, 0.9993], ["Si", 0.6653, 0.3335, 0.9997], ["Si", 0.8331, 0.6684, 0.0005], ["Si", 0.8325, 0.1684, 0.9997], ["C", 0.1675, 0.6682, 0.0132], ["C", 0.3306, 0.9983, 0.0141], ["C", 0.1654, 0.1674, 0.0142], ["C", 0.333, 0.501, 0.0124], ["C", 0.4999, 0.8339, 0.0135], ["C", 0.4988, 0.3334, 0.0131], ["C", 0.6664, 0.667, 0.0143], ["C", 0.8328, 0.0012, 0.0134], ["C", 0.6651, 0.1671, 0.0133], ["C", 0.8314, 0.5004, 0.0136], ["C", 0.9992, 0.8345, 0.014], ["C", 0.9979, 0.3351, 0.0138], ["Si", 0.1673, 0.6671, 0.055], ["Si", 0.3327, 0.9993, 0.0554], ["Si", 0.1663, 0.1666, 0.0556], ["Si", 0.3334, 0.5006, 0.0547], ["Si", 0.4997, 0.8332, 0.0551], ["Si", 0.4999, 0.3334, 0.0552], ["Si", 0.6665, 0.6667, 0.0556], ["Si", 0.8332, 0.0002, 0.0553], ["Si", 0.6664, 0.1667, 0.0552], ["Si", 0.8329, 0.4999, 0.0554], ["Si", 0.0001, 0.8337, 0.0555], ["Si", 0.9996, 0.3338, 0.0554], ["C", 0.1667, 0.5, 0.0692], ["C", 0.3333, 0.8333, 0.0692], ["C", 0.1667, 1.0, 0.0692], ["C", 0.3333, 0.3333, 0.0692], ["C", 0.5, 0.6667, 0.0692], ["C", 0.5, 0.1667, 0.0692], ["C", 0.6667, 0.5, 0.0692], ["C", 0.8333, 0.8333, 0.0692], ["C", 0.6667, 1.0, 0.0692], ["C", 0.8333, 0.3333, 0.0692], ["C", 0.0, 0.6667, 0.0692], ["C", 0.0, 0.1667, 0.0692], ["Si", 0.1667, 0.5, 0.111], ["Si", 0.3333, 0.8333, 0.111], ["Si", 0.1667, 1.0, 0.111], ["Si", 0.3333, 0.3333, 0.111], ["Si", 0.5, 0.6667, 0.111], ["Si", 0.5, 0.1667, 0.111], ["Si", 0.6667, 0.5, 0.111], ["Si", 0.8333, 0.8333, 0.111], ["Si", 0.6667, 1.0, 0.111], ["Si", 0.8333, 0.3333, 0.111], ["Si", 0.0, 0.6667, 0.111], ["Si", 0.0, 0.1667, 0.111], ["C", 0.1667, 0.6667, 0.1249], ["C", 0.3333, 0.0, 0.1249], ["C", 0.1667, 0.1667, 0.1249], ["C", 0.3333, 0.5, 0.1249], ["C", 0.5, 0.8333, 0.1249], ["C", 0.5, 0.3333, 0.1249], ["C", 0.6667, 0.6667, 0.1249], ["C", 0.8333, 0.0, 0.1249], ["C", 0.6667, 0.1667, 0.1249], ["C", 0.8333, 0.5, 0.1249], ["C", 0.0, 0.8333, 0.1249], ["C", 0.0, 0.3333, 0.1249], ["Si", 0.1667, 0.6667, 0.1665], ["Si", 0.3333, 0.0, 0.1665], ["Si", 0.1667, 0.1667, 0.1665], ["Si", 0.3333, 0.5, 0.1665], ["Si", 0.5, 0.8333, 0.1665], ["Si", 0.5, 0.3333, 0.1665], ["Si", 0.6667, 0.6667, 0.1665], ["Si", 0.8333, 0.0, 0.1665], ["Si", 0.6667, 0.1667, 0.1665], ["Si", 0.8333, 0.5, 0.1665], ["Si", 0.0, 0.8333, 0.1665], ["Si", 0.0, 0.3333, 0.1665], ["C", 1.0, 0.5, 0.1802], ["C", 0.1667, 0.8333, 0.1802], ["C", 0.0, 0.0, 0.1802], ["C", 0.1667, 0.3333, 0.1802], ["C", 0.3333, 0.6667, 0.1802], ["C", 0.3333, 0.1667, 0.1802], ["C", 0.5, 0.5, 0.1802], ["C", 0.6667, 0.8333, 0.1802], ["C", 0.5, 1.0, 0.1802], ["C", 0.6667, 0.3333, 0.1802], ["C", 0.8333, 0.6667, 0.1802], ["C", 0.8333, 0.1667, 0.1802], ["Si", 1.0, 0.5, 0.2219], ["Si", 0.1667, 0.8333, 0.2219], ["Si", 0.0, 0.0, 0.2219], ["Si", 0.1667, 0.3333, 0.2219], ["Si", 0.3333, 0.6667, 0.2219], ["Si", 0.3333, 0.1667, 0.2219], ["Si", 0.5, 0.5, 0.2219], ["Si", 0.6667, 0.8333, 0.2219], ["Si", 0.5, 1.0, 0.2219], ["Si", 0.6667, 0.3333, 0.2219], ["Si", 0.8333, 0.6667, 0.2219], ["Si", 0.8333, 0.1667, 0.2219], ["C", 0.1667, 0.6667, 0.2358], ["C", 0.3333, 0.0, 0.2358], ["C", 0.1667, 0.1667, 0.2358], ["C", 0.3333, 0.5, 0.2358], ["C", 0.5, 0.8333, 0.2358], ["C", 0.5, 0.3333, 0.2358], ["C", 0.6667, 0.6667, 0.2358], ["C", 0.8333, 0.0, 0.2358], ["C", 0.6667, 0.1667, 0.2358], ["C", 0.8333, 0.5, 0.2358], ["C", 0.0, 0.8333, 0.2358], ["C", 0.0, 0.3333, 0.2358], ["H", 0.1667, 0.6667, 0.2594], ["H", 0.3333, 0.0, 0.2594], ["H", 0.1667, 0.1667, 0.2594], ["H", 0.3333, 0.5, 0.2594], ["H", 0.5, 0.8333, 0.2594], ["H", 0.5, 0.3333, 0.2594], ["H", 0.6667, 0.6667, 0.2594], ["H", 0.8333, 0.0, 0.2594], ["H", 0.6667, 0.1667, 0.2594], ["H", 0.8333, 0.5, 0.2594], ["H", 0.0, 0.8333, 0.2594], ["H", 0.0, 0.3333, 0.2594], ["Ga", 0.052, 0.9237, 0.7729], ["O", 0.8405, 0.1236, 0.8632], ["Ti", 0.5848, 0.7028, 0.8322], ["Ti", 0.9764, 0.6117, 0.7728], ["O", 0.9705, 0.8202, 0.9141], ["O", 0.9824, 0.345, 0.6885], ["Ga", 0.0361, 0.5193, 0.7073], ["Ga", 0.6158, 0.3639, 0.7344], ["Ti", 0.9547, 0.174, 0.779], ["O", 0.4947, 0.868, 0.6893], ["O", 0.1791, 0.3329, 0.8614], ["O", 0.143, 0.7, 0.9126], ["O", 0.3381, 0.6777, 0.6409], ["N", 0.6544, 0.1565, 0.6889], ["O", 0.8236, 0.6791, 0.6399], ["N", 0.9983, 0.0007, 0.9614], ["Ti", 0.1631, 0.8426, 0.8803], ["O", 0.2076, 0.0592, 0.7496], ["O", 0.5528, 0.3539, 0.6939], ["O", 0.5189, 0.5116, 0.9634], ["O", 0.1908, 0.8349, 0.6399], ["O", 0.8147, 0.1692, 0.6402], ["O", 0.1898, 0.3573, 0.6413], ["O", 0.2865, 0.9705, 0.9129], ["O", 0.4707, 0.3922, 0.758], ["O", 0.8744, 0.5424, 0.8099], ["Ti", 0.3605, 0.1472, 0.8425], ["N", 0.4578, 0.8705, 0.799], ["Ti", 0.8342, 0.8558, 0.9399], ["O", 0.6062, 0.7022, 0.7396], ["O", 0.0335, 0.8043, 0.8031], ["Ti", 0.5007, 0.196, 0.6661], ["O", 0.8274, 0.9892, 0.9152], ["Ti", 0.1722, 0.0152, 0.7077], ["O", 0.4895, 0.0882, 0.8413], ["Ti", 0.1877, 0.0354, 0.9373], ["Ti", 0.9948, 0.6467, 0.9374], ["O", 0.9513, 0.0077, 0.7838], ["Ti", 0.6721, 0.0136, 0.6668], ["O", 0.6784, 0.6711, 0.9175], ["Ti", 0.2746, 0.3636, 0.8243], ["O", 0.5617, 0.9349, 0.7422], ["O", 0.3671, 0.5133, 0.9082], ["Ga", 0.3469, 0.5134, 0.6584], ["N", 0.493, 0.0021, 0.9619], ["Ga", 0.4336, 0.8922, 0.8392], ["N", 0.242, 0.7736, 0.8537], ["O", 0.8376, 0.6724, 0.964], ["O", 0.3164, 0.1516, 0.9648], ["Ga", 0.3334, 0.6719, 0.7901], ["N", 0.3518, 0.6873, 0.9601], ["O", 0.2019, 0.0153, 0.8604], ["Ga", 0.8685, 0.672, 0.7157], ["Ga", 0.991, 0.1855, 0.7017], ["Ga", 0.8463, 0.6974, 0.8221], ["N", 0.527, 0.1655, 0.7519], ["Ti", 0.5122, 0.041, 0.716], ["O", 0.8298, 0.0088, 0.6864], ["Ti", 0.0214, 0.1928, 0.9364], ["O", 0.9971, 0.519, 0.964], ["O", 0.7004, 0.6522, 0.8559], ["N", 0.7611, 0.5476, 0.7496], ["O", 0.3281, 0.6449, 0.7504], ["O", 0.1495, 0.1585, 0.6962], ["Ga", 0.3769, 0.1983, 0.7682], ["Ti", 0.6401, 0.4727, 0.9357], ["Ti", 0.4569, 0.7107, 0.7219], ["O", 0.7689, 0.1329, 0.7889], ["O", 0.155, 0.8325, 0.963], ["Ti", 0.3053, 0.8206, 0.6683], ["O", 0.3156, 0.2026, 0.806], ["Ti", 0.6197, 0.5896, 0.7666], ["O", 0.986, 0.98, 0.6397], ["O", 0.0185, 0.7738, 0.7456], ["O", 0.5838, 0.8607, 0.8547], ["Ti", 0.6897, 0.9968, 0.8891], ["O", 0.9783, 0.2042, 0.7409], ["N", 0.1709, 0.1784, 0.9158], ["O", 0.971, 0.7155, 0.8597], ["O", 0.14, 0.3181, 0.9646], ["O", 0.0061, 0.5064, 0.7469], ["N", 0.6724, 0.3474, 0.643], ["O", 0.6853, 0.8562, 0.6412], ["O", 0.8296, 0.1718, 0.9632], ["Ti", 0.3615, 0.8478, 0.9357], ["O", 0.8712, 0.5231, 0.6926], ["Ti", 0.8535, 0.8564, 0.6661], ["O", 0.9957, 0.3087, 0.9104], ["Ti", 0.662, 0.5186, 0.6644], ["O", 0.1188, 0.3085, 0.8016], ["N", 0.5019, 0.8316, 0.9135], ["Ti", 0.5834, 0.0314, 0.7769], ["O", 0.6723, 0.8207, 0.964], ["O", 0.1405, 0.6235, 0.7976], ["N", 0.8168, 0.5276, 0.9127], ["O", 0.4986, 0.3564, 0.9126], ["O", 0.1934, 0.6889, 0.6938], ["Ga", 0.6592, 0.1555, 0.9454], ["Ti", 0.3268, 0.3428, 0.8947], ["O", 0.9937, 0.863, 0.6942], ["Ti", 0.0631, 0.6238, 0.8345], ["N", 0.5134, 0.5117, 0.6422], ["Ti", 0.4841, 0.6724, 0.9336], ["O", 0.3787, 0.5623, 0.6965], ["O", 0.6636, 0.3303, 0.9624], ["O", 0.9927, 0.4964, 0.6395], ["N", 0.3455, 0.0158, 0.6928], ["O", 0.3618, 0.1747, 0.6398], ["N", 0.7007, 0.7109, 0.8003], ["N", 0.3973, 0.5637, 0.816], ["O", 0.5057, 0.0093, 0.6406], ["Ga", 0.8456, 0.3545, 0.6622], ["O", 0.4042, 0.3278, 0.8566], ["Ti", 0.9934, 0.2994, 0.8709], ["Ti", 0.8191, 0.6691, 0.8903], ["O", 0.6671, 0.1343, 0.9058], ["O", 0.0029, 0.4571, 0.8533], ["O", 0.728, 0.6809, 0.6898]]}, "structure_after_r2scan": {"lattice_angstrom": [[9.228, 5.328, 0.0], [-9.228, 5.328, 0.0], [0.0, 0.0, 45.381]], "sites_fractional": [["Si", 0.0008, 0.5003, 0.604], ["Si", 0.1698, 0.8326, 0.604], ["Si", 0.0004, 0.9981, 0.604], ["Si", 0.1692, 0.3362, 0.6053], ["Si", 0.3336, 0.6686, 0.6039], ["Si", 0.3368, 0.1679, 0.6038], ["Si", 0.5024, 0.5016, 0.6037], ["Si", 0.6692, 0.8352, 0.6044], ["Si", 0.5011, 0.0025, 0.6035], ["Si", 0.6688, 0.3362, 0.6042], ["Si", 0.8337, 0.6679, 0.6034], ["Si", 0.8326, 0.1677, 0.6038], ["C", 0.1676, 0.6665, 0.5899], ["C", 0.3342, 0.0005, 0.59], ["C", 0.1679, 0.1671, 0.5916], ["C", 0.3352, 0.5024, 0.5903], ["C", 0.5019, 0.8352, 0.5908], ["C", 0.5018, 0.3349, 0.5899], ["C", 0.6679, 0.6692, 0.5899], ["C", 0.8349, 0.0016, 0.5904], ["C", 0.667, 0.1685, 0.5899], ["C", 0.8343, 0.5019, 0.59], ["C", 0.0025, 0.833, 0.5905], ["C", 0.0009, 0.3326, 0.5906], ["Si", 0.1666, 0.6663, 0.5485], ["Si", 0.3334, 1.0, 0.5484], ["Si", 0.1666, 0.1667, 0.549], ["Si", 0.3335, 0.5004, 0.5486], ["Si", 0.5004, 0.8335, 0.5487], ["Si", 0.5005, 0.3336, 0.5484], ["Si", 0.6666, 0.6671, 0.5484], ["Si", 0.8336, 0.0003, 0.5486], ["Si", 0.6665, 0.1672, 0.5484], ["Si", 0.8332, 0.5002, 0.5485], ["Si", 0.0005, 0.8329, 0.5486], ["Si", 0.0002, 0.3328, 0.5488], ["C", 0.1667, 0.5, 0.5346], ["C", 0.3333, 0.8333, 0.5346], ["C", 0.1667, 1.0, 0.5346], ["C", 0.3333, 0.3333, 0.5346], ["C", 0.5, 0.6667, 0.5346], ["C", 0.5, 0.1667, 0.5346], ["C", 0.6667, 0.5, 0.5346], ["C", 0.8333, 0.8333, 0.5346], ["C", 0.6667, 1.0, 0.5346], ["C", 0.8333, 0.3333, 0.5346], ["C", 0.0, 0.6667, 0.5346], ["C", 0.0, 0.1667, 0.5346], ["Si", 0.1667, 0.5, 0.4929], ["Si", 0.3333, 0.8333, 0.4929], ["Si", 0.1667, 1.0, 0.4929], ["Si", 0.3333, 0.3333, 0.4929], ["Si", 0.5, 0.6667, 0.4929], ["Si", 0.5, 0.1667, 0.4929], ["Si", 0.6667, 0.5, 0.4929], ["Si", 0.8333, 0.8333, 0.4929], ["Si", 0.6667, 1.0, 0.4929], ["Si", 0.8333, 0.3333, 0.4929], ["Si", 0.0, 0.6667, 0.4929], ["Si", 0.0, 0.1667, 0.4929], ["C", 0.1667, 0.6667, 0.479], ["C", 0.3333, 0.0, 0.479], ["C", 0.1667, 0.1667, 0.479], ["C", 0.3333, 0.5, 0.479], ["C", 0.5, 0.8333, 0.479], ["C", 0.5, 0.3333, 0.479], ["C", 0.6667, 0.6667, 0.479], ["C", 0.8333, 0.0, 0.479], ["C", 0.6667, 0.1667, 0.479], ["C", 0.8333, 0.5, 0.479], ["C", 0.0, 0.8333, 0.479], ["C", 0.0, 0.3333, 0.479], ["Si", 0.1667, 0.6667, 0.4374], ["Si", 0.3333, 0.0, 0.4374], ["Si", 0.1667, 0.1667, 0.4374], ["Si", 0.3333, 0.5, 0.4374], ["Si", 0.5, 0.8333, 0.4374], ["Si", 0.5, 0.3333, 0.4374], ["Si", 0.6667, 0.6667, 0.4374], ["Si", 0.8333, 0.0, 0.4374], ["Si", 0.6667, 0.1667, 0.4374], ["Si", 0.8333, 0.5, 0.4374], ["Si", 0.0, 0.8333, 0.4374], ["Si", 0.0, 0.3333, 0.4374], ["C", 1.0, 0.5, 0.4237], ["C", 0.1667, 0.8333, 0.4237], ["C", 0.0, 0.0, 0.4237], ["C", 0.1667, 0.3333, 0.4237], ["C", 0.3333, 0.6667, 0.4237], ["C", 0.3333, 0.1667, 0.4237], ["C", 0.5, 0.5, 0.4237], ["C", 0.6667, 0.8333, 0.4237], ["C", 0.5, 1.0, 0.4237], ["C", 0.6667, 0.3333, 0.4237], ["C", 0.8333, 0.6667, 0.4237], ["C", 0.8333, 0.1667, 0.4237], ["Si", 1.0, 0.5, 0.3819], ["Si", 0.1667, 0.8333, 0.3819], ["Si", 0.0, 0.0, 0.3819], ["Si", 0.1667, 0.3333, 0.3819], ["Si", 0.3333, 0.6667, 0.3819], ["Si", 0.3333, 0.1667, 0.3819], ["Si", 0.5, 0.5, 0.3819], ["Si", 0.6667, 0.8333, 0.3819], ["Si", 0.5, 1.0, 0.3819], ["Si", 0.6667, 0.3333, 0.3819], ["Si", 0.8333, 0.6667, 0.3819], ["Si", 0.8333, 0.1667, 0.3819], ["C", 0.1667, 0.6667, 0.368], ["C", 0.3333, 0.0, 0.368], ["C", 0.1667, 0.1667, 0.368], ["C", 0.3333, 0.5, 0.368], ["C", 0.5, 0.8333, 0.368], ["C", 0.5, 0.3333, 0.368], ["C", 0.6667, 0.6667, 0.368], ["C", 0.8333, 0.0, 0.368], ["C", 0.6667, 0.1667, 0.368], ["C", 0.8333, 0.5, 0.368], ["C", 0.0, 0.8333, 0.368], ["C", 0.0, 0.3333, 0.368], ["H", 0.1667, 0.6667, 0.3445], ["H", 0.3333, 0.0, 0.3445], ["H", 0.1667, 0.1667, 0.3445], ["H", 0.3333, 0.5, 0.3445], ["H", 0.5, 0.8333, 0.3445], ["H", 0.5, 0.3333, 0.3445], ["H", 0.6667, 0.6667, 0.3445], ["H", 0.8333, 0.0, 0.3445], ["H", 0.6667, 0.1667, 0.3445], ["H", 0.8333, 0.5, 0.3445], ["H", 0.0, 0.8333, 0.3445], ["H", 0.0, 0.3333, 0.3445], ["Si", 0.9985, 0.5001, 0.0002], ["Si", 0.1633, 0.8311, 0.9999], ["Si", 0.9991, 0.9991, 0.9999], ["Si", 0.1627, 0.3305, 0.0001], ["Si", 0.3338, 0.667, 0.9979], ["Si", 0.3294, 0.1621, 0.0005], ["Si", 0.5001, 0.4994, 0.9994], ["Si", 0.6648, 0.8301, 0.0004], ["Si", 0.4961, 0.9968, 0.9994], ["Si", 0.6647, 0.3312, 0.9998], ["Si", 0.8321, 0.666, 0.0006], ["Si", 0.8319, 0.1659, 0.9999], ["C", 0.1668, 0.666, 0.0132], ["C", 0.3303, 0.9966, 0.0141], ["C", 0.1649, 0.1656, 0.0141], ["C", 0.332, 0.4987, 0.0123], ["C", 0.4993, 0.8319, 0.0135], ["C", 0.498, 0.3313, 0.0129], ["C", 0.6653, 0.6646, 0.0143], ["C", 0.8319, 0.999, 0.0134], ["C", 0.6648, 0.1653, 0.0133], ["C", 0.8305, 0.4982, 0.0137], ["C", 0.9985, 0.8325, 0.014], ["C", 0.9976, 0.333, 0.0137], ["Si", 0.1673, 0.6668, 0.055], ["Si", 0.3326, 0.9989, 0.0554], ["Si", 0.1661, 0.1662, 0.0555], ["Si", 0.3332, 0.5, 0.0548], ["Si", 0.4996, 0.8329, 0.0551], ["Si", 0.4997, 0.333, 0.0551], ["Si", 0.6663, 0.6662, 0.0556], ["Si", 0.8331, 0.9998, 0.0553], ["Si", 0.6663, 0.1664, 0.0552], ["Si", 0.8326, 0.4995, 0.0554], ["Si", 0.9999, 0.8334, 0.0555], ["Si", 0.9994, 0.3333, 0.0554], ["C", 0.1667, 0.5, 0.0692], ["C", 0.3333, 0.8333, 0.0692], ["C", 0.1667, 1.0, 0.0692], ["C", 0.3333, 0.3333, 0.0692], ["C", 0.5, 0.6667, 0.0692], ["C", 0.5, 0.1667, 0.0692], ["C", 0.6667, 0.5, 0.0692], ["C", 0.8333, 0.8333, 0.0692], ["C", 0.6667, 1.0, 0.0692], ["C", 0.8333, 0.3333, 0.0692], ["C", 0.0, 0.6667, 0.0692], ["C", 0.0, 0.1667, 0.0692], ["Si", 0.1667, 0.5, 0.111], ["Si", 0.3333, 0.8333, 0.111], ["Si", 0.1667, 1.0, 0.111], ["Si", 0.3333, 0.3333, 0.111], ["Si", 0.5, 0.6667, 0.111], ["Si", 0.5, 0.1667, 0.111], ["Si", 0.6667, 0.5, 0.111], ["Si", 0.8333, 0.8333, 0.111], ["Si", 0.6667, 1.0, 0.111], ["Si", 0.8333, 0.3333, 0.111], ["Si", 0.0, 0.6667, 0.111], ["Si", 0.0, 0.1667, 0.111], ["C", 0.1667, 0.6667, 0.1249], ["C", 0.3333, 0.0, 0.1249], ["C", 0.1667, 0.1667, 0.1249], ["C", 0.3333, 0.5, 0.1249], ["C", 0.5, 0.8333, 0.1249], ["C", 0.5, 0.3333, 0.1249], ["C", 0.6667, 0.6667, 0.1249], ["C", 0.8333, 0.0, 0.1249], ["C", 0.6667, 0.1667, 0.1249], ["C", 0.8333, 0.5, 0.1249], ["C", 0.0, 0.8333, 0.1249], ["C", 0.0, 0.3333, 0.1249], ["Si", 0.1667, 0.6667, 0.1665], ["Si", 0.3333, 0.0, 0.1665], ["Si", 0.1667, 0.1667, 0.1665], ["Si", 0.3333, 0.5, 0.1665], ["Si", 0.5, 0.8333, 0.1665], ["Si", 0.5, 0.3333, 0.1665], ["Si", 0.6667, 0.6667, 0.1665], ["Si", 0.8333, 0.0, 0.1665], ["Si", 0.6667, 0.1667, 0.1665], ["Si", 0.8333, 0.5, 0.1665], ["Si", 0.0, 0.8333, 0.1665], ["Si", 0.0, 0.3333, 0.1665], ["C", 1.0, 0.5, 0.1802], ["C", 0.1667, 0.8333, 0.1802], ["C", 0.0, 0.0, 0.1802], ["C", 0.1667, 0.3333, 0.1802], ["C", 0.3333, 0.6667, 0.1802], ["C", 0.3333, 0.1667, 0.1802], ["C", 0.5, 0.5, 0.1802], ["C", 0.6667, 0.8333, 0.1802], ["C", 0.5, 1.0, 0.1802], ["C", 0.6667, 0.3333, 0.1802], ["C", 0.8333, 0.6667, 0.1802], ["C", 0.8333, 0.1667, 0.1802], ["Si", 1.0, 0.5, 0.2219], ["Si", 0.1667, 0.8333, 0.2219], ["Si", 0.0, 0.0, 0.2219], ["Si", 0.1667, 0.3333, 0.2219], ["Si", 0.3333, 0.6667, 0.2219], ["Si", 0.3333, 0.1667, 0.2219], ["Si", 0.5, 0.5, 0.2219], ["Si", 0.6667, 0.8333, 0.2219], ["Si", 0.5, 1.0, 0.2219], ["Si", 0.6667, 0.3333, 0.2219], ["Si", 0.8333, 0.6667, 0.2219], ["Si", 0.8333, 0.1667, 0.2219], ["C", 0.1667, 0.6667, 0.2358], ["C", 0.3333, 0.0, 0.2358], ["C", 0.1667, 0.1667, 0.2358], ["C", 0.3333, 0.5, 0.2358], ["C", 0.5, 0.8333, 0.2358], ["C", 0.5, 0.3333, 0.2358], ["C", 0.6667, 0.6667, 0.2358], ["C", 0.8333, 0.0, 0.2358], ["C", 0.6667, 0.1667, 0.2358], ["C", 0.8333, 0.5, 0.2358], ["C", 0.0, 0.8333, 0.2358], ["C", 0.0, 0.3333, 0.2358], ["H", 0.1667, 0.6667, 0.2594], ["H", 0.3333, 0.0, 0.2594], ["H", 0.1667, 0.1667, 0.2594], ["H", 0.3333, 0.5, 0.2594], ["H", 0.5, 0.8333, 0.2594], ["H", 0.5, 0.3333, 0.2594], ["H", 0.6667, 0.6667, 0.2594], ["H", 0.8333, 0.0, 0.2594], ["H", 0.6667, 0.1667, 0.2594], ["H", 0.8333, 0.5, 0.2594], ["H", 0.0, 0.8333, 0.2594], ["H", 0.0, 0.3333, 0.2594], ["Ga", 0.0346, 0.8968, 0.7721], ["O", 0.8283, 0.1024, 0.8624], ["Ti", 0.5633, 0.6724, 0.8331], ["Ti", 0.9589, 0.5854, 0.7741], ["O", 0.9695, 0.8121, 0.9145], ["O", 0.9774, 0.3356, 0.6888], ["Ga", 0.0328, 0.5077, 0.709], ["Ga", 0.5985, 0.3413, 0.7341], ["Ti", 0.9378, 0.1466, 0.7785], ["O", 0.4878, 0.8568, 0.6885], ["O", 0.1655, 0.3084, 0.8621], ["O", 0.1406, 0.6906, 0.9134], ["O", 0.3343, 0.6712, 0.6408], ["N", 0.6465, 0.1432, 0.6897], ["O", 0.8175, 0.6708, 0.6399], ["N", 0.9958, 0.9964, 0.9612], ["Ti", 0.1601, 0.8271, 0.881], ["O", 0.1916, 0.0335, 0.749], ["O", 0.5449, 0.3407, 0.6932], ["O", 0.515, 0.5076, 0.9631], ["O", 0.1862, 0.828, 0.64], ["O", 0.8117, 0.1648, 0.6403], ["O", 0.1843, 0.3505, 0.6409], ["O", 0.2856, 0.9618, 0.913], ["O", 0.4493, 0.3679, 0.7566], ["O", 0.8548, 0.5182, 0.8103], ["Ti", 0.3573, 0.1317, 0.843], ["N", 0.4361, 0.8508, 0.7984], ["Ti", 0.8308, 0.8471, 0.9403], ["O", 0.5913, 0.6852, 0.7381], ["O", 0.0076, 0.7799, 0.8035], ["Ti", 0.4963, 0.1852, 0.6655], ["O", 0.8204, 0.9742, 0.9147], ["Ti", 0.1646, 0.0041, 0.7066], ["O", 0.4846, 0.07, 0.842], ["Ti", 0.1858, 0.025, 0.9378], ["Ti", 0.9929, 0.6415, 0.9382], ["O", 0.9261, 0.9758, 0.7807], ["Ti", 0.668, 0.0081, 0.6665], ["O", 0.6731, 0.661, 0.9173], ["Ti", 0.2562, 0.3369, 0.8252], ["O", 0.5371, 0.9084, 0.742], ["O", 0.3614, 0.5023, 0.9081], ["Ga", 0.3406, 0.5045, 0.658], ["N", 0.4937, 0.9989, 0.9617], ["Ga", 0.4265, 0.8736, 0.8391], ["N", 0.235, 0.7541, 0.8539], ["O", 0.8361, 0.6701, 0.9641], ["O", 0.3148, 0.1454, 0.9647], ["Ga", 0.315, 0.6496, 0.7908], ["N", 0.351, 0.6828, 0.96], ["O", 0.1988, 0.0002, 0.8604], ["Ga", 0.8561, 0.6525, 0.7162], ["Ga", 0.9848, 0.175, 0.7015], ["Ga", 0.8198, 0.6698, 0.8202], ["N", 0.5113, 0.1449, 0.7514], ["Ti", 0.4993, 0.0219, 0.7151], ["O", 0.8242, 0.9991, 0.6863], ["Ti", 0.0205, 0.1849, 0.9374], ["O", 0.9952, 0.5133, 0.9643], ["O", 0.7017, 0.6417, 0.8551], ["N", 0.7407, 0.5255, 0.7487], ["O", 0.3119, 0.6185, 0.7511], ["O", 0.144, 0.1494, 0.6958], ["Ga", 0.3592, 0.1752, 0.7679], ["Ti", 0.6341, 0.4641, 0.9356], ["Ti", 0.4394, 0.6938, 0.7223], ["O", 0.7519, 0.1072, 0.7875], ["O", 0.1545, 0.8289, 0.9632], ["Ti", 0.2975, 0.8072, 0.6682], ["O", 0.3059, 0.1813, 0.8063], ["Ti", 0.5963, 0.5649, 0.7646], ["O", 0.983, 0.9728, 0.6399], ["O", 0.0034, 0.7446, 0.7463], ["O", 0.5727, 0.8355, 0.8535], ["Ti", 0.6822, 0.9823, 0.8896], ["O", 0.9736, 0.1902, 0.7409], ["N", 0.1676, 0.1669, 0.9161], ["O", 0.9717, 0.6976, 0.8619], ["O", 0.1405, 0.3144, 0.9645], ["O", 0.9863, 0.4786, 0.7478], ["N", 0.6722, 0.3417, 0.6431], ["O", 0.6822, 0.8484, 0.6412], ["O", 0.8296, 0.1667, 0.9632], ["Ti", 0.3633, 0.8439, 0.9362], ["O", 0.8721, 0.5142, 0.6925], ["Ti", 0.8479, 0.8469, 0.6656], ["O", 0.9848, 0.2902, 0.9101], ["Ti", 0.6539, 0.5088, 0.6639], ["O", 0.0981, 0.2738, 0.8026], ["N", 0.4961, 0.8194, 0.9129], ["Ti", 0.5652, 0.009, 0.7763], ["O", 0.671, 0.8163, 0.964], ["O", 0.1236, 0.606, 0.7979], ["N", 0.8145, 0.5204, 0.9133], ["O", 0.4943, 0.3453, 0.9124], ["O", 0.1898, 0.6798, 0.6952], ["Ga", 0.6608, 0.1524, 0.9456], ["Ti", 0.321, 0.33, 0.8951], ["O", 0.9862, 0.8526, 0.6948], ["Ti", 0.0523, 0.6076, 0.836], ["N", 0.5077, 0.505, 0.642], ["Ti", 0.4789, 0.6602, 0.9335], ["O", 0.3636, 0.5473, 0.6963], ["O", 0.6623, 0.3261, 0.9624], ["O", 0.9957, 0.4957, 0.6393], ["N", 0.3392, 0.0046, 0.6919], ["O", 0.3599, 0.1709, 0.6398], ["N", 0.6678, 0.6761, 0.7995], ["N", 0.3729, 0.5397, 0.8176], ["O", 0.5038, 0.0058, 0.6404], ["Ga", 0.8492, 0.3568, 0.6618], ["O", 0.3953, 0.3133, 0.8563], ["Ti", 0.9803, 0.2782, 0.8709], ["Ti", 0.8186, 0.6617, 0.8908], ["O", 0.6641, 0.1227, 0.9061], ["O", 0.9925, 0.4383, 0.8536], ["O", 0.7221, 0.6675, 0.6899]]}, "definitions": "The barrier for holes is the channel's valence edge less the insulator's, and that for electrons is the insulator's conduction edge less the channel's. By our own rule, the glass's valence edge passes over one filled level for every 20 anions, which in oxides usually puts it 0.2 to 0.7 eV under the highest, and with nitrogen can put it further. Its conduction edge passes over up to as many empty levels that are spread over fewer than ten atoms.", "run_times": ["r²SCAN and HSE06 on the channel's crystal (8 atoms): 8 s on 16 vCPUs (Intel Xeon).", "melt, quench and vibrations of the glass with PET-MAD, 6 runs (110 atoms): 1,100 to 2,588 s each on 4 vCPUs (AMD EPYC, Intel Xeon).", "r²SCAN relaxation of the glass in the DFT code, 6 runs (110 atoms): 147 to 599 s each on 16 vCPUs (Intel Xeon).", "levels of the glass in the DFT code, once with HSE06 and twice with dielectric-dependent PBE0, 6 runs (110 atoms): 507 to 855 s each on 16 vCPUs (Intel Xeon).", "melt and quench of the insulator on the channel with PET-MAD, 10 runs (286 atoms): 1,445 to 2,382 s each on 16 vCPUs (AMD EPYC).", "r²SCAN relaxation of the stack in the DFT code, 10 runs (382 atoms): 236 to 511 s each on 16 vCPUs (Intel Xeon)."]}